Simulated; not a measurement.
{"film": "amorphous In–Ga oxide (In:Ga = 1:2)", "defect": "one added H", "series": "Added H atoms in amorphous In–Ga oxide (In:Ga = 1:2), from site to site", "method": "Plane-wave PAW DFT in our DFT code, at the one k-point (¼, ¼, ¼) and at the film's own fixed lattice. r²SCAN found the structures, with the middle of a smooth cutoff at 330 eV in the searches and then at 540 eV. HSE06, DD-PBE0 and HISS are single points at those structures, at 510 eV. DD-PBE0 has 1/ε∞ = 0.284 of exact exchange, by the film's calculated ε∞, and HISS is a double range-separated hybrid. An even number of electrons was relaxed without spin, and then tested for a lower magnetic state in r²SCAN, but in the hybrids only at saddles with a narrow gap. \"HSE06, relaxed\" is no single point, but has each structure converged again in HSE06. At each charge DFT relaxed starting structures about the site, and for a full shell that stayed there a learned potential proposed more. The lowest form at the site was taken, which needn't be the lowest in the cell. Where hops were searched, it then settled, step by step, into any lower minimum that it reaches with its electrons kept, either over less than 0.2 eV or, if that minimum is no hop away, by a way no higher than its lowest hop. Values are for the settled form unless they say otherwise. H was searched throughout one sphere, of radius 3.5 Å about an O, so its forms lie at different places. At +1 it's a hydroxyl. At −1 it was searched as H⁻ on metal, and separately as a hydroxyl beside two electrons that metals trap within 4.2 Å of the H, and a level takes the lower of those in each method unless it says otherwise. That second search mostly began by drawing two metals together as the O between them made way. It had no learned potential, hops or settling, so how fast its form arises is unknown, and charge 0 wasn't started from it. A formation energy has the Fermi level at the conduction edge, counts O from ½O₂ and H from ½H₂ at rest, and has Kumagai and Oba's correction for a charge's images. A level (q/q′) is the Fermi level at which those charges tie. Levels are counted from the same method's conduction edge in the perfect cell, with its atoms at rest, so a negative one is in the gap and a positive one in the band. That edge is at Γ, from a 2×2×2 mesh. Electrons that spread over more than a quarter of the atoms are the band's, and give no value. Atoms' shares and charges, lengths and harmonic wavenumbers are r²SCAN's. A free energy adds the ideal gas and three modes for each atom that comes or goes, and no other change in the film's vibrations or edges. To see whether the glass itself had relaxed, each full shell's form was undone, with any missing O put back in the best of up to 25 holes. A form one hop away wasn't, and may include such a gain. It's the end of one of the lowest few hops, and others may end lower. In, Ga and Zn count as bonded to O within 2.65, 2.35 and 2.5 Å, and to H within 2.45, 2.2 and 2.25. A bond to O is broken or made if it passes that by 0.15 Å on both sides. Coordinates are in Å from the O, the vacant site, the H or the middle of two H.", "film's_making": "The film is modelled by 8 cubic, periodic and stoichiometric cells of 180 atoms, with no surface and no hydrogen of their own. A learned potential cooled each from a melt, at 10 K/ps from 1,900 to 700 K, at no pressure. r²SCAN relaxed the cells to zero pressure, though a cube keeps a shear stress of about 1 GPa, and aged them: it put a vacancy (neutral, and +2) or a proton at each O, or a hydride beside each metal atom, relaxed, undid that and relaxed again, and kept any form that was over 0.04 eV lower with no O–O or metal–metal bond. A wider search can still find lower ones. A sputtered or ALD film isn't made so, and its structure may differ.", "known_errors": "At 34 sites r²SCAN's search was repeated with twice the effort and another seed. Of their 60 forms, 49 kept their energy within 0.05 eV. Seven came out lower, by up to 0.4 eV (about 30% of r²SCAN's gap), and four higher, by up to 0.75. Forms in five compositions were relaxed again in cells eight times as large, in r²SCAN at the lower cutoff and with no new search. Some bare vacancies then gave their electrons to the band, and fell by 0.4 to 1.5 eV (30% of r²SCAN's gap or more), so the small cell can hold forms that a film wouldn't. They were all three neutral ones whose filled level lay within 0.3 eV of the conduction edge, three of 13 from there to 0.7, and seven of nine at +1 within 0.6, but none of 13 deeper forms. With electrons kept at the defect, 39 levels moved by 0.05 eV (root mean square; 4% of that gap), and 81 formation energies by 0.06, but 20 others, in which more than five atoms move over 0.5 Å, by 0.18 (15%). At the same structures, 16 r²SCAN levels differed in VASP by 0.04 eV, and 40 formation energies by 0.07 (root mean squares; 3 and 5% of the gap). From each method's conduction edge, 29 levels lay on average 0.57 eV higher in r²SCAN than in the RPA with G₀W₀'s edge, and 0.40 higher in HSE06 (19 and 14% of G₀W₀'s gap). DD-PBE0's and HISS's differed from the RPA's by 2 and 5% of it (root mean squares), though their gaps are 17% wider. Those tests were made before the hydroxyl was searched at −1. With about twice the starts its energy stayed within 0.05 eV at 17 of 24 sites, fell at six, by up to 0.3 eV (about 25% of r²SCAN's gap), and rose at one, by 0.4. A site then also starts from the whole cell's other minima, which lowered about one in eight, by a median of 0.3 eV and up to 1.2. Others may be missed by as much. In cells eight times as large, 20 forms with two electrons trapped beside one H were relaxed again too. Five of the nine whose filled level lay over r²SCAN's conduction edge or within 0.3 eV of it gave them to the band, but none of 11 deeper ones. With their electrons kept, their levels moved by 0.05 eV (root mean square; 3% of r²SCAN's gap). With the hydroxyl, 13 r²SCAN levels differed in VASP by 0.02 eV (2% of the gap), and 11 lay on average 0.57 eV over the RPA's, HSE06's 0.36 over, DD-PBE0's 0.04 under and HISS's 0.06 over (19, 12, 1 and 2% of G₀W₀'s gap). The correction for images puts its whole charge at the H, which by a model of two point charges lowers its level by about 0.02 eV.", "lab_check": "We found no measured thermodynamic level or formation energy of this defect in an amorphous film, so those and their trends with composition are unchecked. r²SCAN and HSE06 make H a shallow donor in crystalline ZnO, In₂O₃ and β-Ga₂O₃, as H or muonium is observed to be, while DD-PBE0 and HISS put its (+1/−1) level 0.3 eV under β-Ga₂O₃'s conduction edge. In dense amorphous InGaZnO₄ each method makes the lowest H⁺ stabler than the lowest H⁻ up to the conduction edge, in all eight cells, and in HSE06 no neutral atom was stable at any of 58 sites, as measured carriers and muons imply. A hydroxyl beside two trapped electrons, which was searched after that check, is stabler than the cell's lowest H⁺ at the edge in one of them in DD-PBE0 and HISS, and in none in r²SCAN or HSE06. With no bar set, H⁻'s filled level there (at the 50 or so sites where it stood out from the valence band) was on average 27% shallower in HSE06 than a measured state that grows with H but may be OH's, and 3 to 6% deeper in HISS and DD-PBE0. Five of hydrogen's harmonic wavenumbers in crystalline ZnO and In₂O₃ were 5.3% from measured ones in r²SCAN (root mean square, with the stretches' anharmonicity taken out), which just misses our bar of 5%. HSE06's gap of amorphous InGaZnO₄ is 21% under measured ones, and DD-PBE0's and HISS's are 8 to 9% over.", "cell": {"atoms": "In24 Ga48 O108", "side_Å": 13.02, "film's_density_g/cm³": 5.82}, "site": "cell 1, site 135, an O that was chosen at random, apart from its cell's others", "cell's_gap_eV": {"r²SCAN": 1.71, "HSE06": 2.76, "DD-PBE0": 3.79, "HISS": 3.72, "HSE06, relaxed": 2.85}, "calculated_static_permittivity_in_the_correction": 12.8, "charges": [{"charge": "+1", "starting_structures": "60, of which 18 went to another place or bonding", "hydrogen_is": "a hydroxyl", "hydrogen": [{"nearest_O_Å": 0.984, "next_O_Å": 1.59, "between_those_O_Å": 2.56, "nearest_O's_metals": "Ga at 1.87 Å (5 O), In at 2.18 Å (6 O)", "Bader_charge_e": 0.63}], "from_the_chosen_site_Å": 3.84, "film's_change": {"furthest_move": "Ga by 1.19 Å", "move_over_0.5_Å": "2 Ga and 3 O", "bonds_broken": "3 Ga–O", "bonds_made": "2 Ga–O"}, "atoms_within_3.5_Å_xyz": "H 0.00 0.00 0.00; O 0.78 -0.39 0.45; O -1.29 0.84 -0.42; Ga 1.86 -1.56 -0.55; Ga -2.06 -0.38 -1.61; In 0.72 0.17 2.55; Ga -2.13 1.00 1.26; In -0.51 2.66 -1.13; O 0.49 -2.47 -1.56; O -2.47 -0.85 1.64; O -2.19 -2.03 -0.83; O -1.11 1.28 2.79; O 1.31 2.15 2.15; O -0.14 -1.77 2.85; O 1.47 3.08 -0.58; O 3.46 -0.51 -0.05", "H's_wavenumbers_cm⁻¹": [3270, 1191, 736], "formation_energy_eV": {"r²SCAN": -0.99, "HSE06": -0.86, "DD-PBE0": -0.48, "HISS": -0.68, "HSE06, relaxed": -0.83}, "of_which_the_images'_correction_in_r²SCAN_eV": 0.12}, {"charge": "0", "searched_without": "any start from the hydroxyl beside trapped electrons, which with one electron may be a form too, and the lowest", "starting_structures": "2, of which 2 gave electrons to the conduction band", "no_form": "r²SCAN found none here, and the hybrids weren't tried."}, {"charge": "−1", "searched_as": "H⁻ on metal", "starting_structures": "45, of which 5 went to another place or bonding and 7 gave electrons to the conduction band", "hydrogen_is": "H on metal", "hydrogen": [{"nearest_O_Å": 2.552, "its_metals": "Ga at 1.55 Å (3 O)", "Bader_charge_e": -0.38}], "from_the_chosen_site_Å": 3.95, "film's_change": {"furthest_move": "Ga by 1.09 Å", "move_over_0.5_Å": "2 Ga, 2 O and 1 In", "bonds_broken": "2 In–O and 6 Ga–O", "bonds_made": "1 In–O and 2 Ga–O"}, "atoms_within_3.5_Å_xyz": "H 0.00 0.00 0.00; Ga 0.61 -1.40 -0.24; O -0.94 -0.19 2.37; O 2.11 1.38 0.90; O 0.48 -1.62 -2.09; O -0.06 1.40 -2.37; O 0.14 -2.65 1.11; O 2.46 -1.59 0.11; In -1.98 1.50 1.61; In 2.79 0.60 -0.84; O -2.03 -0.87 -2.03; Ga -0.58 -0.29 -3.04; O -1.01 2.93 0.26; Ga -1.25 2.48 -1.49; Ga -1.17 -1.98 2.23; O -3.24 0.24 0.53; Ga 0.52 0.52 3.38; In 0.96 3.16 1.07", "H's_wavenumbers_cm⁻¹": [1965, 728, 554], "formation_energy_eV": {"r²SCAN": 1.05, "HSE06": 0.91, "DD-PBE0": 0.43, "HISS": 0.33, "HSE06, relaxed": 0.87}, "of_which_the_images'_correction_in_r²SCAN_eV": 0.09, "to_add_for_a_free_energy_eV": {"for its H, against 0.05 bar of H₂": {"100 °C": 0.31}}}, {"charge": "−1", "searched_as": "a hydroxyl beside two trapped electrons", "starting_structures": "91, of which 31 gave electrons to the conduction band, 33 went to another place or bonding and 1 trapped their charge elsewhere in the film", "hydrogen_is": "a hydroxyl", "hydrogen": [{"nearest_O_Å": 0.978, "next_O_Å": 1.74, "between_those_O_Å": 2.7, "nearest_O's_metals": "Ga at 1.92 Å (5 O), In at 2.27 Å (6 O)", "Bader_charge_e": 0.6}], "trapped_electrons": {"of_the_highest_filled_level": "Ga with 3 O has 28% (and gains 0.78 e), In with 6 O has 14% (and gains 0.35 e)", "closest_of_those_metals": "Ga–In at 2.62 Å, against 3.20 in the perfect film"}, "from_the_chosen_site_Å": 3.43, "film's_change": {"furthest_move": "O by 2.58 Å", "move_over_0.5_Å": "10 O, 2 Ga and 1 In", "bonds_broken": "3 In–O and 9 Ga–O", "bonds_made": "3 In–O and 4 Ga–O"}, "atoms_within_3.5_Å_xyz": "H 0.00 0.00 0.00; O 0.48 0.40 0.75; O -0.54 -0.52 -1.57; Ga 2.15 -0.55 0.70; O 2.23 -0.44 -1.25; Ga -2.15 0.46 -1.43; Ga 0.82 0.29 -2.56; O -1.76 2.05 -0.66; In -0.89 1.62 2.08; O 1.19 2.01 -1.96; Ga -0.11 2.89 -0.98; O 1.47 -1.86 1.96; O -1.54 -1.94 1.85; In -1.29 -2.50 -1.41; Ga -0.05 -1.55 2.90; O -2.93 -1.18 -0.93; O 0.42 -3.34 -0.49; Ga -2.61 -0.35 2.19; O 3.04 1.33 1.02; O 0.12 3.41 0.74", "H's_wavenumbers_cm⁻¹": [3431, 1152, 696], "trapped_electrons'_Kohn–Sham_level_eV": {"r²SCAN": -0.78, "HSE06": -1.43, "DD-PBE0": -2.36, "HISS": -2.04, "HSE06, relaxed": -1.48}, "formation_energy_eV": {"r²SCAN": 1.14, "HSE06": 0.88, "DD-PBE0": 0.42, "HISS": 0.38, "HSE06, relaxed": 0.85}, "of_which_the_images'_correction_in_r²SCAN_eV": 0.08, "relaxed_at_+1,_in_r²SCAN_at_the_lower_cutoff": {"over_the_form_given_at_+1_eV": 3.29, "film's_furthest_atom_from_its_first_place_Å": 2.26}}], "level_(+1/−1)_from_the_conduction_edge_eV": {"r²SCAN": 1.02, "HSE06": 0.87, "DD-PBE0": 0.45, "HISS": 0.5, "HSE06, relaxed": 0.84}, "that_level_with_each_form_at_−1_eV": {"searched as H⁻ on metal": {"r²SCAN": 1.02, "HSE06": 0.89, "DD-PBE0": 0.46, "HISS": 0.5, "HSE06, relaxed": 0.85}, "searched as a hydroxyl beside two trapped electrons": {"r²SCAN": 1.06, "HSE06": 0.87, "DD-PBE0": 0.45, "HISS": 0.53, "HSE06, relaxed": 0.84}}, "stable_charge_at_the_conduction_edge,_before_any_hop": {"r²SCAN": "+1", "HSE06": "+1", "DD-PBE0": "+1", "HISS": "+1", "HSE06, relaxed": "+1"}, "those_methods_agree_on_it": true, "notes": ["At charge +1, it settled outside the places or the bonding that were searched, and the values are for where it went.", "At charge +1, the film doesn't go back once the defect is undone, but in r²SCAN stays 0.24 eV over where it began.", "In the first form at −1, it settled outside the places or the bonding that were searched, and the values are for where it went.", "In the second form at −1, the film doesn't go back once the defect is undone, but in r²SCAN stays 0.35 eV over where it began."], "note_on_the_runs": "A run of rough relaxations has up to four, with the time of all and the steps of the longest.", "run_times": ["rough r²SCAN relaxations of a search, in our DFT code, 61 runs (180 to 181 atoms): 107 to 3,182 s each on 4 vCPUs (AMD EPYC, Intel Xeon).", "relaxations with a learned potential, and not DFT, 2 runs (181 atoms): 7 to 8 s each on one shared H100.", "r²SCAN relaxation and single point, in our DFT code, 6 runs (180 to 181 atoms): 216 to 572 s each on 8 vCPUs (AMD EPYC, Intel Xeon).", "single points in HSE06, DD-PBE0, HISS, with the search for lower states, in our DFT code, 3 runs (181 atoms): 42 to 63 s each on one H100.", "HSE06 relaxation and single point, in our DFT code, 3 runs (181 atoms): 25 to 44 s each on one H100.", "r²SCAN force constants by finite differences, in our DFT code, 3 runs (181 atoms): 217 to 1,128 s each on 8 vCPUs (AMD EPYC, Intel Xeon).", "the molecule H₂ in each method, in our DFT code (2 atoms): 43 s on one H200.", "rough r²SCAN relaxations of a search, in our DFT code (180 atoms): 9 s on one H200.", "r²SCAN relaxation and single point, in our DFT code (180 atoms): 16 s on one H200.", "single points in HSE06, DD-PBE0, HISS, with the search for lower states, in our DFT code (180 atoms): 53 s on one H200.", "HSE06 relaxation and single point, in our DFT code (180 atoms): 28 s on one H200.", "single points in r²SCAN, HSE06, DD-PBE0, HISS, with the search for lower states, in our DFT code (180 atoms): 131 s on one H200.", "single points in HSE06, with the search for lower states, in our DFT code (180 atoms): 37 s on one H200."]}